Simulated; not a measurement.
{"conductor": "Mo (bcc)", "boundary": "Σ17 (410)[001] symmetric tilt boundary", "disorientation_deg": 28.1, "series": ["The resistance of grain boundaries in Mo (bcc): symmetric tilt about [001]", "The resistance of the Σ17 (410)[001] symmetric tilt boundary in cubic conductors"], "method": "Landauer transmission at zero bias between two semi-infinite perfect crystals, from plane-wave PAW DFT in our DFT code, in r²SCAN, PBEsol and LAK (the meta-GGA of Lebeda, Aschebrock and Kümmel), all on one structure. The junction's potential comes from a slab of 128 atoms, with about 15 Å or more of each crystal, k-points that span 38 Å or more, a Gaussian smearing of 0.1 eV and no search for lower electronic states. The program then solved that slab again with Fermi–Dirac occupations at 300 K, on k-points that it chose for an error of 1% in the resistance (128 inequivalent ones in r²SCAN, where the table of runs counts the first run's). Each crystal's potential comes from a bulk run of its own. The plane waves fade out smoothly around 450 eV in r²SCAN, 300 eV in PBEsol and 570 eV in LAK. The conductance per area, G, is averaged over the electrons' energies at 300 K, with the atoms at rest, and is summed over 458 inequivalent k-points in r²SCAN, which the program refined. With G₁ and G₂ the perfect crystals' ballistic conductances, the specific resistance is 1/G − (1/G₁ + 1/G₂)/2, a formula that takes the arriving electrons' directions to be randomised. 1 fΩ m² is 10⁻¹⁵ Ω m².", "structure_found_by": "The clean boundary is flat, ordered and at 0 K. 1,199 trials on interatomic potentials, ranked by the learned potential PET-MAD, proposed its forms. r²SCAN relaxed the best in a periodic bicrystal, whose boundaries are about 13 Å apart, and this is the lowest that ended soundly, or the simplest that ties with it. It was then set between two perfect crystals at r²SCAN's lattice, which were held at the offset of that bicrystal's grains, and r²SCAN relaxed the 19 Å between them again, in a slab with about 7 Å or more of each.", "tests": "On 15 ordered grain boundaries in 11 conductors, 25 Å of each crystal in the slab changed the resistance by at most 0.5%. Relaxing a region about 10 Å thicker around each of those boundaries changed its resistance by at most 2%. As a second code, SIESTA with TBtrans repeated 200 of our smaller ordered boundaries in PBEsol, on the same structures and by the same formula. Of those, 95 had a guest, and 183 were drawn at random. It gave no result on 2 more. Our DFT code's whole resistance differed from SIESTA's by a median 1.3%, and by at most 20%.", "lab_check": "This method missed its lab check. As a share of what measured polycrystals show for each boundary crossed, which is itself uncertain by up to twofold, the median resistance of clean coincidence boundaries was about 90% in Al, 20% in Cu and 20% in Ni. Against less certain measurements it was about 50% in Au and 80% in Mo. Aluminium's coherent twin resisted 9 times as much as in its one measurement, in each of two programs. Earlier studies by this method missed too, as real boundaries in bulk metals resisted more than the calculated ones.", "results": {"r²SCAN": {"specific_resistance_fOhm_m2": 0.816, "conductance_per_fOhm_m2": 0.6146, "perfect_crystal's_ballistic_conductance_per_fOhm_m2": 1.23, "percent_of_channels_reflected": 50.1, "program's_estimate_of_the_k_sum's_error_in_the_conductance_percent": 0.8}, "PBEsol": {"specific_resistance_fOhm_m2": 0.773, "conductance_per_fOhm_m2": 0.6411, "perfect_crystal's_ballistic_conductance_per_fOhm_m2": 1.27, "percent_of_channels_reflected": 49.5, "program's_estimate_of_the_k_sum's_error_in_the_conductance_percent": 0.8}, "LAK": {"specific_resistance_fOhm_m2": 0.869, "conductance_per_fOhm_m2": 0.5848, "perfect_crystal's_ballistic_conductance_per_fOhm_m2": 1.19, "percent_of_channels_reflected": 50.8, "program's_estimate_of_the_k_sum's_error_in_the_conductance_percent": 0.8}}, "range_across_methods_as_percent_of_their_mean": 11.8, "resistivity_that_one_such_boundary_across_a_line_every_10_nm_would_add_uOhm_cm": {"r²SCAN": 8.16, "PBEsol": 7.73, "LAK": 8.69}, "copper_calculated_likewise": {"boundary": "Σ5 (210)[001] symmetric tilt boundary", "specific_resistance_fOhm_m2": {"r²SCAN": 0.142, "PBEsol": 0.14, "LAK": 0.146}, "this_boundary's_over_that": {"r²SCAN": 5.7, "PBEsol": 5.5, "LAK": 6.0}}, "the_boundary": {"about": "In r²SCAN, for the clean boundary in the periodic bicrystal. A bond joins atoms within 3.8 Å. An atom is disturbed if its neighbours lie, as a root mean square, over a tenth of the shortest bond from their places in either grain.", "lattice_constants_A": [3.151, 3.151, 3.151], "energy_J_m2": 2.127, "excess_volume_A3_per_A2": 0.24, "repeat's_area_A2": 40.9, "the_boundary's_plane_is": "a glide plane", "disturbed_atoms_per_nm2": 29.3, "net_bonds_missing_per_nm2": 14.7, "shortest_distances_A": {"bicrystal": {"Mo–Mo": 2.54}, "bulk": {"Mo–Mo": 2.73}}}, "its_electrons": {"method": "r²SCAN", "percent_reflected_at_0.15_eV_below_the_Fermi_level_at_it_and_0.15_eV_above": [51, 50, 48], "least_and_most_Bader_charge_e": {"between_the_crystals": {"Mo": [-0.09, 0.08]}, "in_the_lower_crystal": {"Mo": 0.0}}}, "structure": {"repeat_in_the_plane_A": [[3.1508, 0.0, 0.0], [0.0, 12.991, 0.0]], "lower_crystal": {"fills_the_heights_below_A": 3.176, "vectors_A": [[3.1508, 0.0, 0.0], [0.0, 12.991, 0.0], [-1.5754, 4.9671, 0.3821]], "atoms_A": [["Mo", 0.0, 9.743, 6.424]]}, "atoms_between_A": [["Mo", 0.0, 8.981, 3.365], ["Mo", 1.575, 0.955, 3.755], ["Mo", 0.0, 5.919, 4.123], ["Mo", 1.575, 10.894, 4.52], ["Mo", 0.0, 2.855, 4.899], ["Mo", 1.575, 7.834, 5.27], ["Mo", 0.0, 12.803, 5.677], ["Mo", 1.575, 4.772, 6.026], ["Mo", 0.0, 9.749, 6.421], ["Mo", 1.575, 1.721, 6.836], ["Mo", 0.0, 6.693, 7.173], ["Mo", 1.575, 11.667, 7.587], ["Mo", 0.0, 3.61, 7.925], ["Mo", 1.575, 8.606, 8.332], ["Mo", 0.0, 0.584, 8.779], ["Mo", 1.575, 5.542, 9.036], ["Mo", 0.0, 10.495, 9.448], ["Mo", 1.575, 2.453, 9.933], ["Mo", 0.0, 7.461, 10.226], ["Mo", 1.575, 12.445, 10.616], ["Mo", 0.0, 4.372, 10.837], ["Mo", 1.575, 9.266, 11.446], ["Mo", 1.575, 6.329, 12.047], ["Mo", 0.0, 1.394, 12.07], ["Mo", 0.0, 11.132, 12.328], ["Mo", 0.0, 4.636, 13.366], ["Mo", 0.0, 7.89, 13.624], ["Mo", 1.575, 12.824, 13.648], ["Mo", 1.575, 2.77, 14.249], ["Mo", 0.0, 10.868, 14.857], ["Mo", 1.575, 5.949, 15.079], ["Mo", 0.0, 0.966, 15.468], ["Mo", 1.575, 8.948, 15.761], ["Mo", 0.0, 3.999, 16.246], ["Mo", 1.575, 12.037, 16.658], ["Mo", 0.0, 7.079, 16.915], ["Mo", 1.575, 2.111, 17.362], ["Mo", 0.0, 10.105, 17.769], ["Mo", 1.575, 5.172, 18.107], ["Mo", 0.0, 0.197, 18.521], ["Mo", 1.575, 8.216, 18.859], ["Mo", 0.0, 3.254, 19.273], ["Mo", 1.575, 11.268, 19.668], ["Mo", 0.0, 6.308, 20.017], ["Mo", 1.575, 1.339, 20.424], ["Mo", 0.0, 9.35, 20.795], ["Mo", 1.575, 4.399, 21.174], ["Mo", 0.0, 12.415, 21.571], ["Mo", 1.575, 7.45, 21.939], ["Mo", 0.0, 2.485, 22.329]], "upper_crystal": {"fills_the_heights_above_A": 22.518, "vectors_A": [[-3.1508, 0.0, 0.0], [0.0, -12.991, 0.0], [1.5754, -4.9671, 0.3821]], "atoms_A": [["Mo", 0.0, 3.248, 19.271]]}}, "run_times": ["r²SCAN relaxation between two leads, in our DFT code (86 atoms): 10 s on one H200.", "r²SCAN transmission in our DFT code (128 atoms): 294 s on one H200.", "PBEsol transmission in our DFT code (128 atoms): 181 s on one H200.", "LAK transmission in our DFT code (128 atoms): 370 s on one H200."]}